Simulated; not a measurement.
{"formula": "CoAlF5", "space_group": "C2/m", "property": "surface energy and band edges", "of": {"face": "(0 1 0)", "termination": "F, with CoAlF3 at 1.27 Å beneath it as cut"}, "method": {"name": "r²SCAN+U (U = 2.3 eV on Co) on a slab", "program": "dft"}, "notes": ["The cut breaks 7.6 Al–F (1.82 Å) bonds per nm², for the two new faces together.", "In the slab, the orbitals that have a U started from the crystal's own filling. The free atoms were slightly shaken. The outer ions' other fillings weren't searched, and one may lie lower.", "The slab is bare and stoichiometric. A learned potential (PET-OMat) chose its cut and starting positions, from which r²SCAN+U relaxed it.", "The remaining notes are on the crystal's structure and ground state.", "The crystal's structure is within 0.1 Å of space group Immm.", "In our tests on five chlorides and bromides, the gap in r²SCAN with a U was up to 1.5 eV too narrow. We have tested no fluoride, whose gap may be several eV too narrow.", "r²SCAN+U can choose the wrong magnetic order, or give one to a crystal that really has none.", "With a U, an order of the d orbitals can distort a crystal far more than it really does."], "caution": "Some of these results are doubtful; see the notes after them.", "values": {"surface_energy_J_per_m2": null, "ionisation_energy_eV": null, "electron_affinity_eV": null}, "structure": {"cell": {"a": 8.196, "b": 6.183, "c": 3.532, "beta": 114.7}, "sites": [["Co", "2a", 0, 0, 0], ["Al", "2d", 0, 0.5, 0.5], ["F", "2b", 0, 0.5, 0], ["F", "4h", 0, 0.2049, 0.5], ["F", "4i", 0.2604, 0, 0.2678]], "relaxed_in": "r²SCAN+U (U = 2.3 eV on Co)", "starting_structure": "a calculated one from the Materials Project", "slab": {"atoms": 56, "thickness_A": 12.4, "surface_cell": {"a": 7.06, "b": 8.2, "gamma": 114.7}}}, "ground_state": {"method": "r²SCAN+U", "program": "dft", "energy_above_hull_meV_per_atom": 54, "magnetic_order": "antiferromagnetic"}, "notes_on_the_results": {"notes": ["The slab, or the cell that it's set against, may not have kept the crystal's state of spins and orbitals. So its figures are unreliable, and none is given as a value.", "The remaining notes are on the crystal's structure and ground state.", "The crystal's relaxation began in space group Immm with 7 atoms in the primitive cell, and didn't keep that symmetry.", "Another structure of this formula, one built by analogy in space group Cmcm, lies 14 meV per atom below the crystal."], "on_the_method": {"known_error": "None applies, since it gives no value."}}, "run_times": {"this_property": ["The learned potential PET-OMat, first guess at the structure, which DFT may not use (14 atoms): 10 s on 4 vCPUs (AMD EPYC).", "The learned potential PET-OMat, screening and relaxations of candidate slabs, 4 runs: from 82 s (at most 96 atoms, 1 face) to 11 min (at most 96 atoms, 13 faces) on 16 vCPUs (AMD EPYC), summing to 21 min.", "r²SCAN+U relaxation in a fixed cell, 6 runs (spin-polarised): from 15 s (14 atoms, 64 k-points, 5 steps) to 12 min (56 atoms, 6 k-points, cell with vacuum, 8 steps) on 16 vCPUs, summing to 32 min.", "r²SCAN+U single point, 3 runs (14 atoms, spin-polarised): from 19 s to 40 s (both of those: 72 k-points) on 4 vCPUs (Intel Xeon), summing to 88 s.", "r²SCAN+U single point, 4 runs (spin-polarised, cell with vacuum): from 25 s (42 atoms, 12 k-points) to 5.2 min (70 atoms, 12 k-points) on 16 vCPUs, summing to 7.0 min.", "r²SCAN+U single point with band energies, 2 runs (14 atoms, bands at 1 k-point, spin-polarised): 13 s (45 k-points) and 14 s (48 k-points) on 4 vCPUs (Intel Xeon).", "HSE06 single point with band energies (14 atoms, 45 k-points, bands at 1 k-point, spin-polarised): 16 s on 16 vCPUs (AMD EPYC).", "Together these used 16 vCPU-hours.", "These runs were for 3 cuts of its faces together."]}}